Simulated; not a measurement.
{"formula": "Gd5Ru19P12", "space_group": "P-62m", "property": "Bader charges", "method": {"name": "r²SCAN, with Bader's analysis of the density", "program": "our DFT code", "known_error": "In our tests on over 100 crystals, our DFT code's and VASP's mean charges of an element differed by 0.01 e in the median, and by about 0.3 e at most, in perchlorates, where our DFT code's match a calculation with all the electrons."}, "notes": ["Sites are numbered by element in the order of the structure's list, and are given only where an element's atoms differ by 0.05 e or more.", "A Bader charge is not an oxidation state: in a salt it's usually smaller, and in an alloy it also counts how the atoms share the space.", "Our own script averages the atoms' charges, and gives any maximum of the density on a bond between two like atoms of a non-metal or metalloid to those atoms.", "Electrons between the atoms, as in an electride, count as an atom's unless the density has a maximum there.", "The remaining notes are on the crystal's structure and ground state.", "r²SCAN can choose the wrong magnetic order in a metal."], "caution": "The crystal's structure or ground state is in some doubt; see the notes after the results.", "structure": {"cell": {"a": 12.477, "c": 3.973}, "sites": [["Gd", "2c", "1/3", "2/3", 0], ["Gd", "3g", 0.1835, 0, 0.5], ["Ru", "1a", 0, 0, 0], ["Ru", "3f", 0.5548, 0, 0], ["Ru", "3g", 0.7163, 0, 0.5], ["Ru", "6j", 0.185, 0.8072, 0], ["Ru", "6k", 0.1251, 0.4922, 0.5], ["P", "3f", 0.3739, 0, 0], ["P", "3f", 0.8141, 0, 0], ["P", "6k", 0.1716, 0.6949, 0.5]], "relaxed_in": "r²SCAN", "starting_structure": "a calculated one from the Materials Project"}, "values": {"mean_charges_e": {"Gd": 1.62, "Ru": -0.17, "P": -0.41}, "charges_of_unlike_sites_e": {"Ru1": -0.8, "Ru2": 0.1, "Ru3": -0.18, "Ru4": -0.21, "Ru5": -0.15, "P1": -0.4, "P2": -0.53, "P3": -0.36}, "mean_basin_volumes_Å3": {"Gd": 15.6, "Ru": 15.4, "P": 13.7}}, "ground_state": {"method": "r²SCAN", "program": "our DFT code", "energy_above_hull_meV_per_atom": 0, "magnetic_order": "ferrimagnetic", "kind_of_order_is_decided_in_this_method": false}, "notes_on_the_results": {"notes": ["The remaining notes are on the crystal's structure and ground state.", "The magnetic order is undecided, since the lowest states are too close to rank with confidence."]}, "run_times": {"this_property": ["Our DFT code, r²SCAN single point with Bader charges, with its SCF unconverged (36 atoms, 224 k-points, spin-polarised): 15 min on 16 vCPUs (AMD EPYC).", "Our DFT code, r²SCAN single point with Bader charges (36 atoms, 224 k-points, spin-polarised): 17 min on 32 vCPUs (Intel Xeon).", "Together these used 13 vCPU-hours."]}}